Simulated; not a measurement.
{"formula": "PdSe2", "space_group": "Pbca", "property": "the optical frequencies, with the atoms that move in each", "method": {"name": "lattice dynamics at Γ, starting from the crystal as relaxed in r²SCAN+rVV10", "program": "our DFT code", "run_in": "r²SCAN+rVV10", "as_run": ["Our DFT code calculated the vibrations at Γ from displacements in r²SCAN+rVV10, for the relaxed crystal."], "in_general": "The harmonic frequencies at the zone centre of the primitive cell are calculated in the ground state's own method and magnetic order, for a metal or an insulator. They leave out the longitudinal shift, anharmonicity and the rest of the zone, so they can't show that a crystal is stable. Against 15 or more crystals' measurements, r²SCAN's and HSE06's highest frequency was typically 2 or 3% off, more if soft. Our DFT code gives the force constants, or VASP the forces on displaced atoms, from which our own scripts take them. The scripts impose the crystal's symmetry and the acoustic sum rule, and find the modes."}, "notes": ["Our DFT code calculated the vibrations at Γ from displacements in r²SCAN+rVV10, for the relaxed crystal."], "structure": {"cell": {"a": 5.772, "b": 5.898, "c": 7.707}, "sites": [["Pd", "4a", 0, 0, 0], ["Se", "8c", 0.1116, 0.1186, 0.4063]], "relaxed_in": "r²SCAN+rVV10", "starting_structure": "a measured one from the Crystallography Open Database"}, "values": {"lowest_optical_vibration_at_Γ_in_cm⁻¹": 23, "highest_vibration_at_Γ_without_the_longitudinal_shift_in_cm⁻¹": 267}, "notes_on_the_results": {"notes": ["Optical vibrations at Γ in cm⁻¹, each with the element that has the largest share of its kinetic energy: 23 (57% Se), 33 (58% Se), 46 (71% Pd), 71 (92% Pd), 72 (94% Pd), 98 (95% Se), 100 (96% Se), 115 (69% Pd), 119 (58% Se), 125 (70% Se), 125 (75% Se), 132 (55% Se), 133 (52% Se), 142 (100% Se), 144 (100% Se), 145 (100% Se), 149 (100% Se), 201 (100% Se), 202 (100% Se), 208 (61% Pd), 209 (60% Pd), 219 (63% Pd), 220 (100% Se), 220 (63% Pd), 222 (100% Se), 244 (57% Pd), 247 (56% Pd), 249 (55% Pd), 251 (54% Pd), 254 (100% Se), 255 (100% Se), 266 (100% Se), 267 (100% Se).", "Each element's frequency in cm⁻¹, if one of its atoms moved in every primitive cell, all in step, with the other atoms held, as a root mean square over sites and directions: Pd 159 and Se 181. The root mean square of all the frequencies at Γ, with the three acoustic ones as zero, is 174 cm⁻¹."]}, "run_times": {"this_calculation": ["Our DFT code, r²SCAN+rVV10 finite-difference Γ-point phonons with their ground state (12 atoms, 350 k-points): 11 min on 16 vCPUs (Intel Xeon)."]}}